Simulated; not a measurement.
{"formula": "YSc2Ga2", "space_group": "P4/mbm", "property": "relaxed structure and formation energy", "method": {"name": "r²SCAN", "program": "dft", "known_error": "On alloys and other crystals with few anions or none in our tests, it missed measured formation enthalpies by 0.05 eV per atom and volumes by 1.5% on average. Its competing phases and elements may have used any of our builds. Put on one zero, their energies agreed within 0.13 meV per atom in nine of ten, but about one magnetic run in fifty ended in another state."}, "notes": ["A learned potential took the relaxation's first steps, and DFT finished it. No distortion of lower symmetry was looked for, except any that an order of spins or orbitals brings, so the crystal may be unstable against one.", "The hull is built from a list of measured and predicted phases of these elements, in the same method. Most of those were relaxed by a learned potential and then loosely by DFT, which in a few left the potential's cell as it was.", "In our tests the cohesive energies of 22 transition metals missed by 0.4 eV per atom on average, and a compound carries its elements' errors in proportion.", "The states at the Fermi level are averaged over about 0.1 eV.", "The formation energy is relative to hcp Y (ferromagnetic in r²SCAN, unlike the real metal; the moments lower that metal by about 40 meV per Y atom), hcp Sc (ferromagnetic in r²SCAN, unlike the real metal; the moments lower that metal by about 40 meV per Sc atom) and α-Ga.", "Our list of phases has no other structure of this formula, so none was compared."], "caution": "Some of these results are doubtful; see the notes after them.", "structure": {"cell": {"a": 8.143, "c": 3.32}, "sites": [["Y", "2a", 0, 0, 0], ["Sc", "4h", 0.141, 0.641, 0.5], ["Ga", "4g", 0.3374, 0.8374, 0]], "relaxed_in": "r²SCAN", "before_relaxation": {"source": "a calculated one from the Alexandria database", "space_group": "P4/mbm", "cell": {"a": 8.127, "c": 3.359}, "sites": [["Y", "2a", 0, 0, 0], ["Sc", "4h", 0.1444, 0.6444, 0.5], ["Ga", "4g", 0.341, 0.841, 0]]}}, "values": {"formation_energy_eV_per_atom": -0.537, "energy_above_hull_meV_per_atom": 120, "cohesive_energy_eV_per_atom": 4.11, "band_gap_eV": 0.0, "states_at_fermi_level_per_eV_per_atom": 0.43, "unenhanced_sommerfeld_coefficient_mJ_per_K2_per_mol_of_atoms": 1.0, "density_g_per_cm3": 4.8, "volume_Å3_per_atom": 22.01, "magnetic_order": "ferromagnetic", "kind_of_order_is_decided_in_this_method": false, "net_moment_μB_per_formula_unit": 0.14, "dimensions_of_bonding": 3, "is_polar": false, "nearest_neighbours_Å": {"Sc–Ga": 2.81, "Y–Ga": 3.05}, "neighbours": {"Y": "4 Ga at 3.05 Å, 2 Y at 3.32 Å and 8 Sc at 3.55 Å", "Sc": "6 Ga (2 at 2.81 and 4 at 2.98 Å), 3 Sc (1 at 3.25 and 2 at 3.32 Å) and 4 Y at 3.55 Å", "Ga": "6 Sc (2 at 2.81 and 4 at 2.98 Å), 2 Y at 3.05 Å and 2 Ga at 3.32 Å"}, "lowest_mixture_of_other_formulas": [{"formula": "Y2Sc3Ga4", "space_group": "P2_1/c", "share_of_atoms": 0.45, "formation_energy_eV_per_atom": -0.721, "structure_is_from": "Alexandria"}, {"formula": "YScGa", "space_group": "Pnma", "share_of_atoms": 0.3, "formation_energy_eV_per_atom": -0.575, "structure_is_by_analogy": true}, {"formula": "Sc3Ga2", "space_group": "I4/mcm", "share_of_atoms": 0.25, "formation_energy_eV_per_atom": -0.643, "structure_is_from": "the Materials Project"}], "energy_above_that_mixture_meV_per_atom": 120}, "notes_on_the_results": {"notes": ["The magnetic order is undecided, since the lowest states are too close to rank with confidence. DFT often gives a metal weak moments that the real one lacks, so this one's may not be real."]}, "run_times": {"relaxation_and_ground_state": ["The learned potential PET-MAD, first guess at the structure, which DFT may not use (10 atoms): 11 s on 4 vCPUs (AMD EPYC).", "r²SCAN single point, 6 runs (10 atoms): from 6 s (192 k-points, light settings) to 23 s (192 k-points, spin-polarised, light settings) on 4 vCPUs (AMD EPYC), summing to 88 s.", "r²SCAN single point, 4 runs (spin-polarised): from 14 s (10 atoms, 400 k-points) to 25 s (20 atoms, 96 k-points, light settings) on 16 vCPUs (AMD EPYC), summing to 76 s.", "r²SCAN relaxation (10 atoms, 192 k-points, spin-polarised, 5 steps): 15 s on 16 vCPUs (AMD EPYC).", "r²SCAN single point with band energies (10 atoms, 400 k-points, bands at 128 k-points, spin-polarised): 18 s on 16 vCPUs (AMD EPYC).", "Together these used 36 vCPU-minutes."]}}